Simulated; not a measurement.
{"material": "ZnO with Mg on 50% of the cation sites, as a (0001) film at -1% biaxial strain", "wanted": "its permittivity, stiffness and piezoelectric constants", "series": ["ZnO with n Mg on cation sites, in a cell of 48 formula units, as a film at -1% strain: the number n changes", "ZnO with 24 Mg on cation sites, in a cell of 48 formula units, as a film: the strain changes"], "method": "Plane-wave PAW DFT in our DFT code, at 0 K, in a neutral periodic cell of 48 formula units, Zn24Mg24O48, with a smooth cutoff centred at 570 eV (510 in HSE06). Structures were searched with the learned potential PET-MAD, and relaxed on the forces of r²SCAN+rVV10. The cations are in one fixed quasi-random arrangement. The film is a bulk cell with no surfaces, whose plane is held at this strain from the same composition's stress-free wurtzite phase (positive is tensile). Its height is free. Values in r²SCAN, PBEsol and LDA are each relaxed again in that functional, on its own lattice. Gaps are between the last filled and the first empty level on four k-points that include Γ, after a search for lower electronic states, and HSE06's are on the r²SCAN+rVV10 structures. Optical permittivities and Born charges are by perturbation theory, on k-points that our DFT code refines. The ions' harmonic response, the stiffness and the Berry phases are by finite differences on a shifted 2×2×2 k-mesh.", "definitions": "Permittivities are relative and at fixed strain, stiffnesses are at fixed field, and piezoelectric constants are the proper ones. All are those of one domain, with no part from moving walls, hopping defects or a change of phase. Axis 3 is c, from a cation to the anion that it bonds along c, and the tensors are averaged about it. d33f = e33/C33 and e31f = e31 − e33·C13/C33 are a clamped film's, kt² = e33²/(e33² + ε₀·ε33·C33), and the sound speed is the longitudinal one at open circuit. Stiffnesses are the slopes of the stress in the strained state, and C13 is that of σ3. The effective polar frequency is that at which one vibration with all the Born charges' strength would give the ions' part of the permittivity. The shifts are means along axis 3, for a field or a strain along it, and linearity is tested only there. Coordinations are Hoppe's effective ones.", "known_errors": ["Mean errors of r²SCAN+rVV10 against measurements at room temperature, with marks that were set beforehand: undoped wurtzites' stiffness, 5% on 15 values (mark 10%); undoped wurtzites' piezoelectric constants, 17% on 6 values (mark 20%); undoped wurtzites' static permittivity, 8% on 5 values (mark 15%); d33 in wurtzite alloys other than AlScN, 57% on 4 values (mark 30%), which misses; their gain in d33, 37% on 6 changes with doping (mark 50%); wurtzites' optical permittivity, 12% on 11 values (mark 10%) and 37% on 5 changes with doping (mark 50%), which misses.", "For ZnO and its alloys alone, the sizes were off by these amounts: static permittivity +12 to +18% (2 values); constants e +9 to +43% (3 values); constants d +71 to +122% (2 values); stiffness −19 to +14% (5 values); optical permittivity +13 to +20% (7 values).", "Most alloys' measured values are films' or resonators', and laboratories differ by up to about half, so that error may not all be the method's. Strained films, GaN's piezoelectric constants and hosts other than AlN, GaN and ZnO weren't checked against measurements.", "Against denser k-meshes, in three alloys, the semilocal permittivities, stiffnesses and e33 moved by 0.2% at most, and the shears' e by under 2%.", "In 8 polar cells VASP, along our DFT code's patterns of shifts, differed on average by 12.6% in the ions' part of ε33, 1.2% in e33 and 0.3% in C33.", "In 12 nitride alloys, the standard deviation between two or three quasi-random arrangements was 0 to 8% in e33, 1 to 12% in d33f and 0 to 5% in ε33."], "phases": {"wurtzite": {"static_permittivity_33": {"r²SCAN+rVV10": 7.48, "r²SCAN": 7.55, "PBEsol": 8.13, "LDA": 7.69}, "static_permittivity_11": {"r²SCAN+rVV10": 6.6, "r²SCAN": 6.65, "PBEsol": 7.18, "LDA": 6.84}, "optical_permittivity_33": {"r²SCAN+rVV10": 3.48, "r²SCAN": 3.45, "PBEsol": 3.85, "LDA": 3.77}, "optical_permittivity_11": {"r²SCAN+rVV10": 3.39, "r²SCAN": 3.37, "PBEsol": 3.74, "LDA": 3.67}, "e33_C_per_m2": {"r²SCAN+rVV10": 1.36, "r²SCAN": 1.31, "PBEsol": 1.31, "LDA": 1.38}, "e31_C_per_m2": {"r²SCAN+rVV10": -0.7, "r²SCAN": -0.67, "PBEsol": -0.68, "LDA": -0.71}, "e15_C_per_m2": {"r²SCAN+rVV10": -0.51, "r²SCAN": -0.5, "PBEsol": -0.5, "LDA": -0.53}, "d33f_pm_per_V": {"r²SCAN+rVV10": 6.58, "r²SCAN": 6.32, "PBEsol": 6.63, "LDA": 6.47}, "e31f_C_per_m2": {"r²SCAN+rVV10": -1.41, "r²SCAN": -1.33, "PBEsol": -1.35, "LDA": -1.44}, "thickness_coupling_kt2_percent": {"r²SCAN+rVV10": 11.9, "r²SCAN": 11.0, "PBEsol": 10.7, "LDA": 11.6}, "C33_GPa": {"r²SCAN+rVV10": 207, "r²SCAN": 207, "PBEsol": 197, "LDA": 213}, "C11_GPa": {"r²SCAN+rVV10": 211, "r²SCAN": 210, "PBEsol": 199, "LDA": 214}, "C12_GPa": {"r²SCAN+rVV10": 124, "r²SCAN": 120, "PBEsol": 116, "LDA": 128}, "C13_GPa": {"r²SCAN+rVV10": 108, "r²SCAN": 104, "PBEsol": 101, "LDA": 113}, "C44_GPa": {"r²SCAN+rVV10": 43, "r²SCAN": 44, "PBEsol": 40, "LDA": 42}, "sound_speed_along_c_km_per_s": {"r²SCAN+rVV10": 7.34, "r²SCAN": 7.33, "PBEsol": 7.16, "LDA": 7.34}, "gap_eV": {"r²SCAN+rVV10": 2.44, "r²SCAN": 2.47, "PBEsol": 1.85, "LDA": 1.98, "HSE06": 3.72}, "lattice_constants_A": {"r²SCAN+rVV10": [3.215, 5.191], "r²SCAN": [3.222, 5.206], "PBEsol": [3.222, 5.211], "LDA": [3.183, 5.15]}, "what_explains_them_in_r²SCAN+rVV10": {"c_over_a": 1.615, "mean_u": 0.3799, "least_and_most_buckling_of_a_column_A": [0.62, 0.63], "volume_per_cation_site_A3": 23.23, "density_g_per_cm3": 4.349, "by_element": {"Zn": {"coordination": 4.0, "bond_A": 1.967, "bader_charge_e": 1.27, "born_charge_11_33_e": [1.96, 2.03], "shift_against_O_pm_per_MV_per_cm": 0.28, "shift_against_O_pm_per_percent_of_strain": 1.24}, "Mg": {"coordination": 4.0, "bond_A": 1.956, "bader_charge_e": 1.73, "born_charge_11_33_e": [1.87, 1.94], "shift_against_O_pm_per_MV_per_cm": 0.24, "shift_against_O_pm_per_percent_of_strain": 1.35}, "O": {"coordination": 4.0, "bond_A": 1.961, "bader_charge_e": -1.5, "born_charge_11_33_e": [-1.92, -1.98]}}, "mean_stress_in_the_plane_GPa": -2.1, "effective_polar_frequency_11_33_per_cm": [470, 435], "ions'_part_of_the_permittivity_33": {"linear": 4.0, "between fields of ±1 MV/cm": 4.0}, "with_the_ions_clamped": {"e33_C_per_m2": -0.42, "C33_GPa": 299}, "ions'_part_of_e33_C_per_m2": {"linear": 1.78, "between strains of ±0.5%": 1.78}}}}, "changes": {"from": "ZnO with Mg on 50% of the cation sites, as a (0001) film at 0% biaxial strain", "the wurtzite phase's static permittivity along c": {"r²SCAN+rVV10": -0.28, "r²SCAN": -0.27, "PBEsol": -0.3, "LDA": -0.28, "methods_agree_on_the_sign": "yes"}, "the wurtzite phase's e33, in C/m²": {"r²SCAN+rVV10": -0.18, "r²SCAN": -0.17, "PBEsol": -0.17, "LDA": -0.18, "methods_agree_on_the_sign": "yes"}, "the wurtzite phase's d33 with its plane clamped, in pm/V": {"r²SCAN+rVV10": -1.89, "r²SCAN": -1.77, "PBEsol": -1.87, "LDA": -1.84, "methods_agree_on_the_sign": "yes"}, "the wurtzite phase's thickness coupling kt², in %": {"r²SCAN+rVV10": -4.1, "r²SCAN": -3.7, "PBEsol": -3.7, "LDA": -3.9, "methods_agree_on_the_sign": "yes"}, "the wurtzite phase's C33, in GPa": {"r²SCAN+rVV10": 25, "r²SCAN": 24, "PBEsol": 23, "LDA": 25, "methods_agree_on_the_sign": "yes"}}, "r²SCAN+rVV10_structure_of_the_wurtzite_phase": {"cell_A": [[9.644, 0.0, 0.0], [0.0, 11.136, 0.0], [0.0, 0.0, 10.381]], "fractional_positions": {"Zn": "0.9991 0.9978 0.9995; 0.1688 0.2493 0.9998; 0.0013 0.0007 0.5004; 0.1647 0.2516 0.4998; 0.9999 0.1674 0.7503; 0.1687 0.4163 0.7515; 0.0001 0.6652 0.2485; 0.9994 0.4983 0.5004; 0.0011 0.6669 0.7508; 0.3336 0.1677 0.2510; 0.4995 0.4165 0.2507; 0.5017 0.2506 0.5015; 0.5006 0.9166 0.2500; 0.4979 0.9172 0.7518; 0.8321 0.2494 0.0011; 0.6653 0.0002 0.5008; 0.8335 0.2493 0.5002; 0.6661 0.1673 0.7513; 0.8332 0.4170 0.7508; 0.6648 0.4998 0.0000; 0.8326 0.9154 0.2504; 0.6694 0.5006 0.4996; 0.8331 0.7476 0.5004; 0.6673 0.6673 0.7517", "Mg": "0.9991 0.1656 0.2470; 0.1670 0.4164 0.2486; 0.9998 0.4990 0.9981; 0.1662 0.7497 0.0003; 0.1649 0.9160 0.2509; 0.1652 0.7495 0.5003; 0.1660 0.9173 0.7502; 0.3324 0.0019 0.0008; 0.4997 0.2520 0.9992; 0.3336 0.0010 0.4995; 0.3336 0.1665 0.7488; 0.5019 0.4177 0.7488; 0.3354 0.5006 0.0004; 0.4989 0.7507 0.9993; 0.3338 0.6669 0.2520; 0.3324 0.5000 0.5007; 0.5014 0.7500 0.5011; 0.3321 0.6663 0.7514; 0.6682 0.9992 0.9984; 0.6657 0.1659 0.2496; 0.8328 0.4165 0.2478; 0.8355 0.7499 0.9980; 0.6672 0.6675 0.2488; 0.8332 0.9181 0.7478", "O": "0.9997 0.9991 0.1900; 0.1657 0.2498 0.1903; 0.9999 0.1666 0.4367; 0.1673 0.4176 0.4377; 0.0001 0.0003 0.6904; 0.1671 0.2500 0.6899; 0.0001 0.1663 0.9410; 0.1681 0.4174 0.9421; 0.9999 0.4980 0.1874; 0.1681 0.7500 0.1902; 0.0002 0.6656 0.4395; 0.1680 0.9159 0.4402; 0.0010 0.4995 0.6908; 0.1675 0.7511 0.6899; 0.0009 0.6657 0.9410; 0.1681 0.9160 0.9399; 0.3315 0.9999 0.1906; 0.5005 0.2499 0.1883; 0.3335 0.1676 0.4417; 0.4999 0.4177 0.4417; 0.3315 0.0006 0.6891; 0.4996 0.2512 0.6918; 0.3353 0.1668 0.9379; 0.4992 0.4170 0.9376; 0.3328 0.5009 0.1901; 0.4998 0.7491 0.1894; 0.3335 0.6670 0.4420; 0.4990 0.9161 0.4408; 0.3351 0.5006 0.6900; 0.4989 0.7495 0.6908; 0.3329 0.6668 0.9408; 0.4992 0.9177 0.9423; 0.6669 0.0002 0.1879; 0.8323 0.2495 0.1914; 0.6665 0.1663 0.4384; 0.8337 0.4157 0.4372; 0.6658 0.0002 0.6912; 0.8330 0.2502 0.6898; 0.6651 0.1661 0.9418; 0.8329 0.4165 0.9408; 0.6667 0.5007 0.1906; 0.8333 0.7493 0.1873; 0.6660 0.6671 0.4378; 0.8332 0.9162 0.4414; 0.6676 0.5010 0.6896; 0.8339 0.7509 0.6909; 0.6667 0.6681 0.9423; 0.8326 0.9154 0.9368"}}, "run_times": ["one phase's search with PET-MAD, and its r²SCAN+rVV10 relaxations in our DFT code (96 atoms): 93 s on 4 vCPUs (AMD EPYC).", "one phase's search with PET-MAD, and its r²SCAN+rVV10 relaxations in our DFT code (96 atoms): 87 s on 8 vCPUs (AMD EPYC).", "one phase's r²SCAN+rVV10 relaxations in our DFT code as a clamped film, with starts and steps from PET-MAD (96 atoms): 123 s on 8 vCPUs (AMD EPYC).", "r²SCAN+rVV10 relaxations and responses to fields and strains, for 1 phase, in our DFT code (96 atoms): 117 s on one H200.", "the phases relaxed again in r²SCAN, in our DFT code, with steps from PET-MAD (96 atoms): 83 s on 8 vCPUs (AMD EPYC).", "r²SCAN relaxations and responses to fields and strains, for 1 phase, in our DFT code (96 atoms): 69 s on one H200.", "the phases relaxed again in PBEsol, in our DFT code, with steps from PET-MAD (96 atoms): 79 s on 8 vCPUs (AMD EPYC).", "PBEsol relaxations and responses to fields and strains, for 1 phase, in our DFT code (96 atoms): 55 s on one H200.", "the phases relaxed again in LDA, in our DFT code, with steps from PET-MAD (96 atoms): 56 s on 8 vCPUs (AMD EPYC).", "LDA relaxations and responses to fields and strains, for 1 phase, in our DFT code (96 atoms): 48 s on one H200.", "HSE06 single points in our DFT code, with a search for lower electronic states (96 atoms): 19 s on one H200."]}